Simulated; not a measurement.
{"formula": "KCu2H3P2O8F2", "space_group": "C2/m", "property": "refractive index and optical absorption", "method": {"name": "r²SCAN by independent particles, moved to HSE06's gap, without excitons, local fields, phonons or spin–orbit coupling", "program": "dft", "known_error": "We have no test on magnets, and in our tests on 54 other crystals with direct gaps over 1.2 eV, it missed the refractive index measured below the gap by 3% on average."}, "notes": ["The onsets share the error of HSE06's gap. In our tests on nine magnetic oxides of copper, HSE06's gap was always wider than the measured one, by 1.4 eV on average.", "Coordinates of k are in the reciprocal axes of the conventional cell.", "The remaining notes are on the crystal's structure and ground state.", "r²SCAN can choose the wrong magnetic order, or give one to a crystal that really has none."], "caution": "Some of these results are doubtful; see the notes after them.", "structure": {"cell": {"a": 9.084, "b": 6.35, "c": 7.827, "beta": 118.35}, "sites": [["K", "2a", 0, 0, 0], ["Cu", "4f", 0.25, 0.25, 0.5], ["H", "2c", 0, 0, 0.5], ["H", "4i", 0.1974, 0, 0.7076], ["P", "4i", 0.4352, 0, 0.2389], ["O", "4i", 0.151, 0, 0.5678], ["O", "4i", 0.3133, 0, 0.3176], ["O", "8j", 0.0357, 0.2988, 0.2717], ["F", "4i", 0.3179, 0, 0.0075]], "relaxed_in": "r²SCAN", "starting_structure": "a calculated one from the Materials Project"}, "values": {"refractive_index_at_long_wavelengths": 1.58, "electronic_permittivity": 2.5, "refractive_index_at_589_nm": 1.6, "refractive_index_at_589_nm_by_polarisation": {"along c": 1.56, "along b": 1.6, "perpendicular to the bc plane": 1.63}, "birefringence_at_long_wavelengths": 0.061, "birefringence_at_589_nm": 0.067, "abbe_number": 53, "onset_of_direct_absorption_at_1_per_μm_eV": 4.29, "onset_above_band_gap_eV": 0.06, "onset_of_direct_absorption_at_10_per_μm_eV": 4.34, "direct_absorption_at_589_nm_per_μm": 0, "efficiency_of_an_ideal_solar_cell_0.5_μm_thick_by_direct_absorption_percent": 0.0}, "ground_state": {"method": "r²SCAN", "program": "dft", "energy_above_hull_meV_per_atom": 5, "magnetic_order": "antiferromagnetic"}, "notes_on_the_results": {"notes": ["Every transition is moved up by 2.74 eV, which makes the least direct gap 4.29 eV, as in HSE06. The band gap in HSE06 is 4.22 eV, and without phonons nothing is absorbed between the two.", "The transition across r²SCAN's least direct gap, at the zone-boundary point k = (0, 0, 0.5), is forbidden or nearly so: its Kane energy 2|p|²/m is under 0.01 eV. No transition at that point up to 3.0 eV higher has a mean Kane energy of 1 eV. But absorption is strong just above that gap, so the transition across the least direct gap doesn't describe the edge.", "Some polarisation reaches 1 per μm at 4.29 eV, but from 4.46 to 4.77 eV none does, and only at 5.08 eV do they all.", "Up to 11 eV, the mean ε₂, smoothed, has peaks of 0.37 at 5.0 eV, 0.50 at 6.2 eV, 0.82 at 6.9 eV and 0.62 at 9.0 eV.", "The shift exceeds the gap that it corrects, so the strength of the absorption near the edge is uncertain. Where that absorption is strong, the index is uncertain too, even at long wavelengths. In a magnet one shift for all transitions is crude, and those within an ion's own shell, which colour many such crystals, are missing.", "A weaker band lies below the main absorption, and the onset at 1 per μm may be either's.", "The remaining notes are on the crystal's structure and ground state.", "Without a U, the gap in r²SCAN of a compound with moments on an open d shell can be several times too narrow."]}, "run_times": {"this_property": ["HSE06 single point with band energies (18 atoms, 45 k-points, bands at 3 k-points, spin-polarised): 2.4 min on 16 vCPUs (AMD EPYC).", "r²SCAN single point with independent-particle optics, 2 runs (18 atoms, 192 k-points, spin-polarised): 52 s (1 k-point for the optics, 25 empty bands) and 13 min (47 empty bands) on 16 vCPUs.", "Together these used 4.3 vCPU-hours."]}}